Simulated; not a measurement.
{"formula": "Ba3Mg7In2", "space_group": "P2/m", "property": "Bader charges", "method": {"name": "r²SCAN, with Bader's analysis of the density", "program": "our DFT code", "known_error": "In our tests on over 100 crystals, our DFT code's and VASP's mean charges of an element differed by 0.01 e in the median, and by about 0.3 e at most, in perchlorates, where our DFT code's match a calculation with all the electrons."}, "notes": ["Sites are numbered by element in the order of the structure's list, and are given only where an element's atoms differ by 0.05 e or more.", "A Bader charge is not an oxidation state: in a salt it's usually smaller, and in an alloy it also counts how the atoms share the space.", "Our own script averages the atoms' charges, and gives any maximum of the density on a bond between two like atoms of a non-metal or metalloid to those atoms.", "Electrons between the atoms, as in an electride, count as an atom's unless the density has a maximum there."], "values": {"mean_charges_e": {"Ba": 1.11, "Mg": 0.3, "In": -2.7}, "charges_of_unlike_sites_e": {"Ba1": 1.18, "Ba2": 1.07, "Mg1": 0.83, "Mg2": 0.73, "Mg3": -0.03, "Mg4": -0.07}, "mean_basin_volumes_Å3": {"Ba": 33.9, "Mg": 25.8, "In": 56.9}}, "structure": {"cell": {"a": 6.426, "b": 4.9, "c": 12.785, "beta": 100.09}, "sites": [["Ba", "1a", 0, 0, 0], ["Ba", "2m", 0.1586, 0, 0.378], ["Mg", "1e", 0.5, 0.5, 0], ["Mg", "2m", 0.4381, 0, 0.7979], ["Mg", "2n", 0.1609, 0.5, 0.8003], ["Mg", "2n", 0.3823, 0.5, 0.6069], ["In", "2n", 0.3002, 0.5, 0.188]], "relaxed_in": "r²SCAN", "starting_structure": "a calculated one from the Alexandria database"}, "ground_state": {"method": "r²SCAN", "program": "our DFT code", "energy_above_hull_meV_per_atom": 84, "magnetic_order": "none"}, "run_times": {"this_property": ["Our DFT code, r²SCAN single point with Bader charges (12 atoms, 216 k-points): 17 s on 16 vCPUs (AMD EPYC)."]}}